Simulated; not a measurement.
{"formula": "NaTlS3", "space_group": "Cm", "property": "effective masses", "method": {"name": "r²SCAN+rVV10 without spin–orbit coupling or phonons, as the bare bands' conductivity masses, averaged over each edge's carriers at 300 K", "program": "The DFT code and BoltzTraP2 26.3.1", "known_error": "Without spin–orbit coupling, masses in compounds of Tl, Pb, Bi, Po or At can be far off, and in our tests on two lead chalcogenides were about four times the measured ones or more."}, "notes": ["A carrier's mass is the harmonic mean over directions.", "The distance to the next band is the least at one k-point, among the states within 0.1 eV of the edge.", "Spin–orbit coupling on its heavy atoms can change the masses markedly.", "Coordinates of k are in the reciprocal axes of the conventional cell.", "The remaining notes are on the crystal's structure and ground state.", "The gap in r²SCAN+rVV10 is typically 20 to 30% too narrow, by our tests.", "With spin–orbit coupling a gap in r²SCAN+rVV10 is usually too narrow, so it needn't be nearer the real one than the gap without."], "caution": "Some of these results are doubtful; see the notes after them.", "values": {"electron_mass_mₑ": 0.41, "electron_masses_by_direction_mₑ": {"along b": 0.28, "at 24° from c": 0.36, "at 12° from [101]": 1.0}, "electron_density_of_states_mass_mₑ": 0.7, "effective_density_of_conduction_states_at_300_K_per_cm3": 1.5e+19, "conduction_bottom_at": "near k = (0.75, 0, −0.61)", "distance_to_the_next_conduction_band_eV": 1.86, "hole_mass_mₑ": 2.3, "hole_masses_by_direction_mₑ": {"at 13° from the normal to the ab plane": 1.3, "along b": 2.6, "at 13° from a": 5.7}, "hole_density_of_states_mass_mₑ": 3.8, "effective_density_of_valence_states_at_300_K_per_cm3": 1.9e+20, "valence_top_at": "zone-boundary point k = (1, 0, 0)", "distance_to_the_next_valence_band_eV": 0.89}, "structure": {"cell": {"a": 8.555, "b": 7.059, "c": 4.406, "beta": 108.47}, "sites": [["Na", "2a", 0, 0, 0], ["Tl", "2a", 0.4376, 0, 0.68], ["S", "2a", 0.7374, 0, 0.3856], ["S", "4b", 0.2633, 0.2618, 0.1218]], "relaxed_in": "r²SCAN+rVV10", "starting_structure": "a calculated one from the Alexandria database"}, "ground_state": {"method": "r²SCAN+rVV10", "program": "dft", "energy_above_hull_meV_per_atom": 53, "magnetic_order": "none"}, "notes_on_the_results": {"notes": ["HSE06 puts the valence top near k = (0.39, 0, 0.35), so the holes' masses may differ from these."]}, "run_times": {"this_property": ["r²SCAN+rVV10 single point with band energies, 6 runs (5 atoms, 75 k-points): from 5 s (bands at 1 k-point) to 14 s (bands at 300 k-points) on 4 vCPUs, summing to 59 s.", "BoltzTraP2, band interpolation and Boltzmann transport (5 atoms, 2 bands, 635 irreducible k-points): 12 s on 4 vCPUs (AMD EPYC).", "Together these used 4.7 vCPU-minutes."]}}